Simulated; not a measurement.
{"formula": "Ni9Ga2Ge", "space_group": "P4/mmm", "property": "magnetic ground state among collinear orders", "method": {"name": "r²SCAN", "program": "dft", "known_error": "On metals of V to Ni other than oxides and halides in our tests, it told rightly whether a magnet has a net moment or is an antiferromagnet in 82 of 96, made strong magnets' net moments 14% too large on average, and gave moments to 13 of 22 that have no magnetic order. Its competing phases and elements may have used any of our builds. Put on one zero, their energies agreed within 0.13 meV per atom in nine of ten, but about one magnetic run in fifty ended in another state."}, "notes": ["The moments are spins alone, and a site's is that within a sphere whose radius is about 0.4 of its atom's shortest bond.", "A label such as Ni1 counts that element's sites, in the structure's order.", "Moments that are too large can reverse the polarisation's sign, as they do in iron.", "In our tests r²SCAN made most magnetic metals' net moments too large, a few by over half. A weak moment can be several times too large, and even a large one may not be real."], "caution": "Some of these results are doubtful; see the notes after them.", "values": {"magnetic_order": "ferromagnetic", "kind_of_order_is_decided_in_this_method": true, "net_moment_μB_per_formula_unit": 2.33, "magnetisation_T": 0.2, "site_moments_μB": {"Ni1": 0.21, "Ni2": 0.38, "Ni3": 0.37, "Ni4": 0.28}, "spin_polarisation_at_fermi_level_percent": -68, "list_of_orders": [{"order": "parallel spins", "energy_meV_per_magnetic_atom": 0}, {"order": "no moments", "energy_meV_per_magnetic_atom": 21}]}, "structure": {"cell": {"a": 3.536, "c": 10.618}, "sites": [["Ni", "1a", 0, 0, 0], ["Ni", "2e", 0, 0.5, 0.5], ["Ni", "2g", 0, 0, 0.3325], ["Ni", "4i", 0, 0.5, 0.1658], ["Ga", "2h", 0.5, 0.5, 0.3339], ["Ge", "1c", 0.5, 0.5, 0]], "relaxed_in": "r²SCAN", "starting_structure": "a calculated one from the Alexandria database"}, "ground_state": {"method": "r²SCAN", "program": "dft", "energy_above_hull_meV_per_atom": 0}, "notes_on_the_results": {"notes": ["By their coarse meshes of k-points, the list's energies can be several meV off.", "The polarisation is averaged over about 0.1 eV, and is negative since it favours the minority spin.", "DFT often gives a metal weak moments that the real one lacks, so this one's may not be real.", "This is the lowest state found from ten collinear starts. The list's distances and energies, per Ni, are from rougher runs with fewer k-points, on the structure relaxed from parallel spins. With the full k-points, and relaxed only where that promised a gain, the best other state lies 20 meV per Ni higher."]}}